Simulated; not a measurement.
{"property": "binding of a point defect to a dislocation", "host": "AlAs", "host_structure": "zinc-blende", "dislocation": "perfect 60° dislocation", "burgers_vector": "1/2⟨110⟩, 4.02 Å long", "line": "⟨110⟩", "glide_plane": "{111}", "core": "As core", "form": "glide set, with a 5/7 ring and a single period (rings as seen along the line)", "defect": "C in place of As", "series": ["Substitutes for As, and its vacancy, at the perfect 60° dislocation (As core) in AlAs, by defect", "C in place of As at the dislocations of AlAs, by dislocation"], "definition": "The defect's energy in the perfect crystal less that at its best place found at the core, each over the same cell without it, so that a positive value means attraction. The defect is defined by the atoms added and removed, and may take any shape. The main value has the Fermi level at the middle of each method's own gap, and on each side the charge that HSE06 makes stable there, among those found. The cores' own bands keep their filling.", "cell": "A periodic cell of 576 atoms, 16.1 Å long along the line, has two straight dislocations of opposite sign. Each lies 20 Å from the nearest other, and the cell was strained to cancel its mean stress, except along the line. They were begun undissociated, and the cell is too small for widely split partials. The two cores are chemically unlike, and can carry opposite charges, which shifts each one's electrostatic potential. One dislocation takes the defect.", "method": "Plane-wave PAW DFT in our DFT code, at 0 K, with no vibrations or spin–orbit coupling. Every run has a cutoff of 330 eV (the middle of its fade, and below the program's default for many elements), with our DFT code's larger frozen core for As, and Gaussian smearing of 0.01 eV. r²SCAN relaxed the structures, at its own lattice. The values in HSE06 and a dielectric-dependent r²SCAN hybrid (12.1% exact exchange, which is 1/ε∞ in r²SCAN) are single points on those. Each supercell's energy follows our DFT code's search for lower electronic states, magnetic ones included. The reference is a perfect supercell of 576 atoms with the same length along the line. Forces are under 0.02 eV/Å, at the k-point (¼, ¼, ¼). Charged cells have Kumagai and Oba's correction, with r²SCAN's static permittivity (a mean of 10.3), and the two cells are aligned by the potential at the atoms farthest from the cores. A charge counts only where our own test finds its carriers bound to the defect, and not spread through the cell or along a core. A carrier that only a hybrid's own relaxation would trap is missed.", "search": "At the core the learned potential PET-MAD made 57 relaxations, from unlike sites and from random leaps. At each charge of the main search another learned potential relaxed 37 starts. DFT relaxed 25 structures: the lowest of those and some sites picked for their strain or bonding, and at other charges its own lowest and some with a bond opened. The perfect crystal was searched likewise, with 3 in DFT.", "known_errors": "This kind of calculation missed its small check against measurements. In Si, r²SCAN binds neutral O 44% and neutral B 90% more strongly than measured, and neutral Au 53% more weakly, though measurements average over sites. A weaker check of sites, mostly against images of nitride alloys, passed with 9 of 10: in eight cases in GaN, AlN and diamond (four from one experiment) r²SCAN puts the solute on the observed side of the core, as its size alone would, and in GaN it picks the dislocation that gathers more Al, but not the one that gathers more Mg. Binding energies in other hosts, and the charge levels, are unchecked. In 15 repeats, a cell with 1.8 times the atoms changed r²SCAN's binding by 0.025 eV (3%) on average, and by up to 0.08 eV (20%) for a charged dopant in GaAs. In 5, a longer line changed it by 0.016 eV (1%) on average. In 29 random cases, two searches from different seeds, one twice as wide and neither with exchanges of atoms, gave main values within 0.05 eV in 25. For a vacancy and an interstitial in SiC they differed by 0.6 and 0.7 eV (19 and 66%). In 6 cases the energy at some charge differed by over 0.1 eV, so the other charges and the levels are less sure. On 67 bindings in 14 semiconductors, r²SCAN in VASP differed by 0.024 eV (2%) on average, and at most by 0.18 eV (43%), for Cu in InP. That leaves out five in which VASP ended in another spin state, and those in which it gave no value. In 58 tests of r²SCAN, PBEsol and RPBE on small cells, these settings gave forces within 0.5% of those at 600 eV with the default cores.", "doubts": ["A charged defect's binding here includes the electrostatic potential of a charged line, which depends on the distance to the other core, and in a real crystal on its screening."], "charge": {"at_the_core": 1, "in_the_perfect_crystal": -1}, "binding_energy_eV": {"r²SCAN": 0.71, "HSE06": 0.92, "dielectric-dependent r²SCAN hybrid": 0.84}, "agreement": "All find attraction. They span 0.21 eV, or 26% of their mean size.", "by_charge": {"+3": {"r²SCAN at the core": "leaves holes in a band", "r²SCAN in the perfect crystal": "not calculated"}, "+2": {"r²SCAN at the core": "leaves holes in a band", "r²SCAN in the perfect crystal": "not calculated"}, "+1": {"r²SCAN at the core": "4 Al at 1.96–1.97 Å, 0.0 μB", "r²SCAN in the perfect crystal": "leaves holes in a band"}, "0": {"r²SCAN at the core": "4 Al at 1.95–1.99 Å, 1.0 μB", "r²SCAN in the perfect crystal": "leaves holes in a band"}, "−1": {"r²SCAN at the core": "4 Al at 1.95–1.99 Å, 0.0 μB", "r²SCAN in the perfect crystal": "4 Al at 2.02 Å, 0.0 μB", "binding_eV": {"r²SCAN": 0.66, "HSE06": 0.65}}}, "charge_levels": {"about": "Transitions between the charges that count, in eV above the perfect crystal's valence edge, so with no shallow, hydrogen-like ones. HSE06 has only the charges that r²SCAN makes stable, or nearly so, in or near its gap, at the core or in the crystal. The core's are given only within the window in which the clean core stays neutral, as judged by the clean array's bands and by opening or forming a bond to trap two carriers, with like trials of one. Here it's narrowed by a deeper trap, which separate runs found by relaxing a guest's charged form without the guest.", "r²SCAN": {"crystal's_gap": 1.81, "in_the_perfect_crystal": "none found", "window": [0.59, 1.35], "at_the_core": {"+1/−1": 0.93}, "binding_eV_with_the_Fermi_level_at_the_window's_ends": [1.34, 0.66]}, "HSE06": {"crystal's_gap": 2.09, "in_the_perfect_crystal": "none found", "window": [0.83, 1.65], "at_the_core": {"+1/−1": 1.18}, "binding_eV_with_the_Fermi_level_at_the_window's_ends": [1.35, 0.65]}}, "by_place": {"about": "r²SCAN's binding at each unlike place that it relaxed, with the charge −1 there and in the perfect crystal.", "columns": ["x from the core's middle (Å)", "y", "the clean site's volume (% over the crystal's)", "nearest atoms", "binding (eV)"], "rows": [[-0.9, -3.5, -7.6, "4 Al at 1.95–1.99 Å", 0.66], [-4.2, -3.4, -5.3, "4 Al at 1.97–1.99 Å", 0.51], [2.4, -3.4, -5.3, "4 Al at 1.96–2.00 Å", 0.32], [10.3, 9.9, 0.0, "4 Al at 2.01–2.02 Å", 0.04, "between the dislocations"], [-1.4, -0.4, -4.3, "3 Al + 1 As at 1.97–2.08 Å", -0.01], [2.4, -3.5, -5.3, "4 Al at 1.96–1.99 Å", -0.18], [0.8, -0.5, 8.5, "2 Al + 1 As at 1.89–1.93 Å", -1.04]]}, "structures_in_r²SCAN": {"about": "Of the main states. Atoms are given in Å from the guest, with z along the line, and at the core y normal to {111}. The crystal's nearest neighbours are 2.46 Å apart. A Löwdin charge depends on its basis, and suits only a comparison of the two places.", "clean_core": {"period_ang": 4.02, "in_8.03_ang_of_line": {"rings_of_3_4_5_or_7_atoms": {"5": 2, "7": 6}, "atoms_without_their_four_usual_neighbours": {"As bonded to 2 Al and 1 As": 2, "As bonded to 3 Al and 1 As": 2}}, "shortest_and_longest_bonds_ang": {"Al–As": [2.38, 2.6], "As–As": [2.46, 2.46]}, "least_and_greatest_bond_angle_deg": [81, 135]}, "at_the_core": {"ang_from_the_core's_middle": 4.4, "side": "the extra half-plane's (compressed)", "clean_site's_Voronoi_volume_percent_over_the_crystal's": -5.3, "clean_site's_neighbours": {"Al": 4}, "electron's_potential_energy_at_the_clean_site_over_the_far_atoms'_eV": 0.37, "nearest_atoms": "4 Al at 1.96–1.97 Å", "ang_off_its_site": 0.26, "host_atoms_that_moved_over_0.3_bonds": 2, "Lowdin_charge_e": -1.1, "moment_added_to_the_cell_muB": 0.0, "charge_correction_eV": 0.07, "atoms": ["C 0.00 0.00 0.00", "Al 1.76 0.84 -0.16", "Al -0.98 0.55 -1.62", "Al 0.07 -1.97 0.10", "Al -1.03 0.68 1.54", "As -1.64 3.06 0.57", "As -3.32 -0.04 -1.49", "As 3.20 0.26 1.79", "As 1.17 -3.03 -1.86", "As -2.13 -3.08 0.33", "As 1.60 3.39 -0.59", "As 1.15 -3.00 2.07", "As 3.21 0.27 -2.12", "As -1.51 2.99 -1.95", "As -0.08 0.09 -3.88", "As -0.16 0.23 3.90", "As -3.26 0.07 2.40"]}, "in_the_perfect_crystal": {"nearest_atoms": "4 Al at 2.02 Å", "ang_off_its_site": 0.0, "host_atoms_that_moved_over_0.3_bonds": 0, "Lowdin_charge_e": -1.05, "moment_added_to_the_cell_muB": 0.0, "charge_correction_eV": 0.06, "atoms": ["C 0.00 0.00 0.00", "Al 0.00 -2.02 0.00", "Al 1.90 0.67 0.00", "Al -0.95 0.67 1.65", "Al -0.95 0.67 -1.65", "As 1.12 -3.19 1.94", "As -3.37 0.01 1.96", "As 1.12 -3.19 -1.94", "As -2.24 -3.19 0.00", "As -1.13 3.17 1.96", "As -3.37 0.01 -1.97", "As -1.13 3.17 -1.97", "As 3.39 0.01 1.94", "As 2.27 3.17 0.00", "As 3.38 0.01 -1.94", "As -0.02 0.01 3.91", "As -0.02 0.01 -3.92"]}}, "run_times": ["r²SCAN relaxation of the host alone in the dipole's cell, with a search for lower electronic states, in our DFT code (576 atoms): 31 s on one H100.", "a search of a defect's sites and shapes, with the learned potential PET-MAD, 2 runs (576 atoms): 243 to 331 s each on 16 vCPUs (AMD EPYC, AMD EPYC 9755).", "r²SCAN relaxation of the defect in the dipole's cell, with a search for lower electronic states, in our DFT code, 25 runs (576 atoms): 30 to 128 s each on one H100.", "relaxations with a learned potential, and not DFT, 8 runs (576 atoms): 3 to 12 s each on one shared H100.", "r²SCAN relaxation of the host after the guest has left, in the dipole's cell, with a search for lower electronic states, in our DFT code, 5 runs (576 atoms): 31 to 61 s each on one H100.", "HSE06 single point of the defect in the dipole's cell, with a search for lower electronic states, in our DFT code, 2 runs (576 atoms): 51 to 53 s each on one H100.", "HSE06 single point of the host alone in the dipole's cell, with a search for lower electronic states, in our DFT code (576 atoms): 49 s on one H100.", "r²SCAN relaxation of carriers that the clean core traps, in the dipole's cell, with a search for lower electronic states, in our DFT code, 8 runs (576 atoms): 31 to 216 s each on one H100.", "HSE06 single point of carriers that the clean core traps, in the dipole's cell, with a search for lower electronic states, in our DFT code, 2 runs (576 atoms): 49 to 68 s each on one H100.", "dielectric-dependent r²SCAN hybrid single point of the defect in the dipole's cell, with a search for lower electronic states, in our DFT code (576 atoms): 75 s on one H100.", "dielectric-dependent r²SCAN hybrid single point of the host alone in the dipole's cell, with a search for lower electronic states, in our DFT code (576 atoms): 70 s on one H100.", "r²SCAN relaxation of the host alone in the perfect supercell, with a search for lower electronic states, in our DFT code (576 atoms): 24 s on one H100.", "r²SCAN relaxation of the defect in the perfect supercell, with a search for lower electronic states, in our DFT code, 3 runs (576 atoms): 28 to 49 s each on one H100.", "HSE06 single point of the defect in the perfect supercell, with a search for lower electronic states, in our DFT code (576 atoms): 48 s on one H100.", "HSE06 single point of the host alone in the perfect supercell, with a search for lower electronic states, in our DFT code (576 atoms): 50 s on one H100.", "dielectric-dependent r²SCAN hybrid single point of the defect in the perfect supercell, with a search for lower electronic states, in our DFT code (576 atoms): 70 s on one H100.", "dielectric-dependent r²SCAN hybrid single point of the host alone in the perfect supercell, with a search for lower electronic states, in our DFT code (576 atoms): 72 s on one H100."]}